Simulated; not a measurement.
{"formula": "C3H4N4", "space_group": "P-1", "property": "phonon spectrum", "method": {"name": "harmonic phonons by finite displacements in r²SCAN+rVV10", "program": "The DFT code for the forces and phonopy 4.13 for the interpolation, with our own scripts for the force constants and sums", "known_error": "In our tests of r²SCAN on insulators without moments, the highest optical frequency at Γ, without any longitudinal shift, was typically 1.3% from the measured one (91 crystals) and the entropy at 298 K 1.2% (62), with nine in ten within about 6 and 4%, but one soft polar mode was 30% too low."}, "notes": ["The force constants are from frozen waves at 8 distinct wavevectors, on a superlattice that is at least 10 Å across. One further wave was calculated apart, and the interpolation doesn't use it.", "The LO–TO splitting is from Born charges and ε∞ found by perturbation theory with r²SCAN.", "The optical frequencies at Γ are without the shift of the longitudinal modes.", "The sums over the modes are given whether or not the crystal survives to each temperature, and leave out anharmonicity and thermal expansion.", "The low modes, which move whole molecules or free atoms against one another, weren't tested against measurement.", "An instability between the calculated wavevectors could be missed, as could a weak one to a uniform strain.", "The Debye temperature is that of a Debye spectrum with the same mean frequency, and can lie far from the usual one, which rests on the sound waves.", "Wavevectors q are in the reciprocal axes of the conventional cell.", "The remaining notes are on the crystal's structure and ground state.", "In a crystal of molecules, the gap in r²SCAN+rVV10 was typically 35 to 45% narrower than by G₀W₀ in our tests."], "caution": "Some of these results are doubtful; see the notes after them.", "structure": {"cell": {"a": 5.042, "b": 6.057, "c": 6.766, "alpha": 85.29, "beta": 79.27, "gamma": 78.75}, "sites": [["C", "2i", 0.1083, 0.4871, 0.2024], ["C", "2i", 0.1925, 0.1226, 0.6876], ["C", "2i", 0.2929, 0.3228, 0.6353], ["H", "2i", 0.1941, 0.1479, 0.1654], ["H", "2i", 0.3088, 0.9577, 0.6475], ["H", "2i", 0.4522, 0.3021, 0.0473], ["H", "2i", 0.4967, 0.3212, 0.5471], ["N", "2i", 0.0583, 0.8721, 0.2083], ["N", "2i", 0.1441, 0.52, 0.687], ["N", "2i", 0.2115, 0.6792, 0.1495], ["N", "2i", 0.2704, 0.2948, 0.1427]], "relaxed_in": "r²SCAN+rVV10", "starting_structure": "a measured one from the Crystallography Open Database"}, "values": {"has_imaginary_modes": false, "highest_frequency_cm-1": 3374, "optical_frequencies_at_gamma_cm-1": [76, 98, 120, 121, 141, 149, 154, 179, 179, 181, 188, 398, 399, 470, 490, 559, 566, 601, 608, 676, 679, 717, 725, 812, 814, 834, 844, 856, 866, 889, 890, 999, 999, 1035, 1041, 1080, 1095, 1113, 1114, 1174, 1183, 1257, 1264, 1384, 1398, 1432, 1439, 1516, 1525, 1548, 1548, 1593, 1595, 1675, 1696, 3140, 3141, 3181, 3182, 3197, 3198, 3302, 3324], "highest_longitudinal_frequency_at_gamma_cm-1": 3374, "frequencies_at_zone_boundary_cm-1": {"q = (1/2, 0, 0)": [35, 55, 76, 82, 89, 113, 117, 127, 137, 153, 161, 177, 189, 201, 403, 410, 471, 488, 554, 560, 602, 609, 677, 677, 715, 749, 813, 818, 826, 838, 855, 857, 889, 891, 1000, 1000, 1035, 1038, 1080, 1098, 1113, 1114, 1176, 1186, 1258, 1267, 1383, 1399, 1436, 1436, 1521, 1526, 1548, 1562, 1592, 1596, 1675, 1702, 3140, 3141, 3182, 3184, 3198, 3199, 3302, 3335], "q = (0, 1/2, 0)": [42, 50, 69, 93, 104, 108, 110, 137, 137, 148, 162, 176, 188, 197, 400, 402, 488, 501, 558, 560, 614, 617, 670, 672, 731, 731, 813, 816, 839, 848, 853, 858, 881, 885, 998, 1003, 1034, 1035, 1072, 1085, 1115, 1126, 1176, 1186, 1246, 1257, 1389, 1397, 1437, 1439, 1515, 1533, 1550, 1556, 1593, 1604, 1685, 1704, 3140, 3141, 3196, 3198, 3198, 3215, 3305, 3330], "q = (1/2, 0, 1/2)": [45, 65, 70, 98, 102, 103, 113, 115, 138, 150, 167, 171, 189, 199, 404, 410, 469, 490, 552, 562, 603, 607, 676, 678, 713, 758, 817, 818, 832, 832, 856, 857, 888, 892, 999, 1002, 1036, 1037, 1085, 1090, 1109, 1121, 1176, 1186, 1258, 1266, 1381, 1400, 1435, 1437, 1521, 1530, 1552, 1555, 1588, 1599, 1675, 1701, 3140, 3141, 3181, 3183, 3198, 3198, 3302, 3329], "q = (0, 0, 1/2)": [51, 53, 58, 77, 83, 106, 113, 135, 152, 166, 170, 171, 180, 199, 397, 403, 470, 493, 557, 569, 602, 608, 677, 679, 718, 747, 812, 815, 836, 844, 856, 866, 887, 892, 999, 1000, 1038, 1038, 1085, 1090, 1110, 1119, 1176, 1184, 1257, 1264, 1380, 1402, 1430, 1441, 1517, 1526, 1550, 1551, 1590, 1598, 1676, 1696, 3140, 3141, 3182, 3185, 3197, 3199, 3302, 3341], "q = (0, 1/2, 1/2)": [54, 70, 74, 84, 92, 109, 122, 124, 144, 151, 162, 167, 185, 196, 400, 404, 488, 502, 554, 565, 610, 619, 669, 674, 727, 741, 812, 817, 842, 850, 852, 857, 883, 883, 998, 1003, 1030, 1040, 1076, 1079, 1116, 1128, 1178, 1183, 1245, 1261, 1387, 1399, 1435, 1441, 1516, 1531, 1553, 1553, 1594, 1600, 1684, 1702, 3140, 3141, 3189, 3196, 3198, 3225, 3306, 3325], "q = (1/2, 1/2, 0)": [64, 78, 81, 87, 102, 103, 108, 116, 138, 145, 147, 180, 188, 193, 408, 411, 488, 498, 551, 556, 610, 617, 669, 670, 728, 730, 808, 822, 838, 839, 856, 859, 883, 884, 998, 1001, 1034, 1037, 1072, 1088, 1115, 1125, 1178, 1188, 1247, 1258, 1389, 1398, 1439, 1439, 1518, 1525, 1549, 1559, 1592, 1599, 1684, 1692, 3140, 3140, 3185, 3196, 3198, 3226, 3307, 3321], "q = (1/2, 1/2, 1/2)": [69, 73, 74, 96, 107, 109, 120, 120, 128, 135, 151, 180, 182, 193, 403, 416, 487, 501, 549, 559, 610, 617, 670, 670, 729, 734, 812, 821, 838, 844, 852, 860, 883, 884, 998, 1001, 1033, 1038, 1077, 1080, 1114, 1128, 1175, 1189, 1247, 1258, 1389, 1397, 1438, 1440, 1517, 1527, 1553, 1554, 1590, 1599, 1684, 1692, 3140, 3140, 3189, 3196, 3198, 3217, 3306, 3322]}, "dispersion_cm-1": {"(ζ, 0, 0)": {"ζ = 0": [0, 0, 0, 76, 98, 121, 121, 141, 149, 154, 179, 179, 181, 188, 398, 399, 470, 498, 559, 566, 601, 608, 676, 679, 717, 737, 812, 815, 834, 844, 856, 866, 889, 890, 999, 1000, 1035, 1042, 1083, 1095, 1114, 1114, 1180, 1183, 1258, 1264, 1384, 1398, 1432, 1439, 1516, 1526, 1548, 1561, 1593, 1599, 1679, 1696, 3140, 3141, 3181, 3186, 3197, 3198, 3302, 3355], "ζ = 1/4*": [20, 40, 68, 78, 97, 107, 120, 130, 144, 163, 168, 173, 182, 199, 400, 405, 470, 493, 556, 563, 602, 608, 676, 678, 716, 742, 813, 816, 830, 840, 855, 863, 887, 892, 999, 1000, 1037, 1038, 1085, 1090, 1110, 1120, 1177, 1186, 1258, 1266, 1381, 1400, 1432, 1440, 1519, 1527, 1548, 1561, 1591, 1598, 1676, 1699, 3140, 3141, 3181, 3185, 3197, 3199, 3302, 3345], "ζ = 1/2": [35, 55, 76, 82, 89, 113, 117, 127, 137, 153, 161, 177, 189, 201, 403, 410, 471, 488, 554, 560, 602, 609, 677, 677, 715, 749, 813, 818, 826, 838, 855, 857, 889, 891, 1000, 1000, 1035, 1038, 1080, 1098, 1113, 1114, 1176, 1186, 1258, 1267, 1383, 1399, 1436, 1436, 1521, 1526, 1548, 1562, 1592, 1596, 1675, 1702, 3140, 3141, 3182, 3184, 3198, 3199, 3302, 3335]}, "(0, ζ, 0)": {"ζ = 0": [0, 0, 0, 76, 98, 121, 122, 141, 149, 154, 179, 179, 181, 188, 398, 399, 470, 493, 559, 566, 601, 608, 676, 679, 717, 732, 812, 815, 834, 844, 856, 866, 890, 891, 999, 999, 1035, 1041, 1081, 1095, 1114, 1114, 1174, 1183, 1257, 1264, 1385, 1398, 1432, 1439, 1516, 1532, 1548, 1552, 1593, 1606, 1688, 1696, 3140, 3141, 3181, 3196, 3198, 3223, 3302, 3334], "ζ = 1/4*": [19, 45, 72, 82, 102, 106, 119, 136, 145, 149, 171, 178, 186, 189, 399, 401, 479, 497, 558, 563, 607, 613, 673, 676, 722, 733, 812, 814, 837, 847, 853, 863, 885, 888, 998, 1002, 1034, 1039, 1075, 1090, 1115, 1120, 1175, 1185, 1251, 1261, 1387, 1397, 1435, 1439, 1515, 1532, 1549, 1554, 1593, 1605, 1686, 1701, 3140, 3141, 3188, 3196, 3198, 3221, 3304, 3332], "ζ = 1/2": [42, 50, 69, 93, 104, 108, 110, 137, 137, 148, 162, 176, 188, 197, 400, 402, 488, 501, 558, 560, 614, 617, 670, 672, 731, 731, 813, 816, 839, 848, 853, 858, 881, 885, 998, 1003, 1034, 1035, 1072, 1085, 1115, 1126, 1176, 1186, 1246, 1257, 1389, 1397, 1437, 1439, 1515, 1533, 1550, 1556, 1593, 1604, 1685, 1704, 3140, 3141, 3196, 3198, 3198, 3215, 3305, 3330]}, "(0, 0, ζ)": {"ζ = 0": [0, 0, 0, 76, 98, 121, 125, 141, 150, 154, 179, 179, 181, 190, 398, 402, 470, 494, 559, 566, 601, 608, 677, 679, 717, 748, 814, 815, 834, 844, 856, 867, 889, 890, 999, 1000, 1035, 1042, 1081, 1095, 1113, 1114, 1177, 1183, 1258, 1264, 1384, 1398, 1432, 1439, 1516, 1526, 1548, 1553, 1593, 1596, 1676, 1696, 3140, 3141, 3181, 3185, 3197, 3198, 3302, 3341], "ζ = 1/4*": [27, 35, 46, 72, 92, 116, 124, 132, 153, 160, 174, 176, 180, 196, 397, 402, 470, 493, 558, 568, 601, 608, 677, 679, 717, 747, 813, 815, 835, 844, 856, 867, 888, 891, 999, 1000, 1036, 1041, 1083, 1093, 1111, 1117, 1177, 1183, 1257, 1264, 1382, 1400, 1431, 1440, 1517, 1526, 1548, 1553, 1591, 1597, 1676, 1696, 3140, 3141, 3181, 3185, 3197, 3199, 3302, 3341], "ζ = 1/2": [51, 53, 58, 77, 83, 106, 113, 135, 152, 166, 170, 171, 180, 199, 397, 403, 470, 493, 557, 569, 602, 608, 677, 679, 718, 747, 812, 815, 836, 844, 856, 866, 887, 892, 999, 1000, 1038, 1038, 1085, 1090, 1110, 1119, 1176, 1184, 1257, 1264, 1380, 1402, 1430, 1441, 1517, 1526, 1550, 1551, 1590, 1598, 1676, 1696, 3140, 3141, 3182, 3185, 3197, 3199, 3302, 3341]}}, "density_of_states": {"bin_width_cm-1": 200, "percent_of_modes": [21, 1, 9, 9, 14, 14, 6, 12, 3, 0, 0, 0, 0, 0, 0, 8, 4]}, "mean_frequency_cm-1": 1104, "mean_frequency_by_element_cm-1": {"C": 880, "H": 1695, "N": 681}, "debye_temperature_of_the_mean_frequency_K": 2118, "widest_gap_cm-1": 1435, "branch_groups": [{"branches": 14, "range_cm-1": [0, 204], "kinetic_energy_percent": {"N": 61, "C": 32}}, {"branches": 2, "range_cm-1": [397, 416], "kinetic_energy_percent": {"N": 68, "C": 22, "H": 10}}, {"branches": 2, "range_cm-1": [469, 505], "kinetic_energy_percent": {"N": 64, "H": 23, "C": 13}}, {"branches": 2, "range_cm-1": [549, 569], "kinetic_energy_percent": {"C": 54, "N": 30, "H": 16}}, {"branches": 2, "range_cm-1": [600, 620], "kinetic_energy_percent": {"N": 57, "C": 37}}, {"branches": 2, "range_cm-1": [668, 679], "kinetic_energy_percent": {"N": 62, "C": 33}}, {"branches": 2, "range_cm-1": [713, 777], "kinetic_energy_percent": {"H": 89}}, {"branches": 6, "range_cm-1": [808, 867], "kinetic_energy_percent": {"H": 61, "C": 24, "N": 14}}, {"branches": 2, "range_cm-1": [881, 893], "kinetic_energy_percent": {"N": 71, "C": 22}}, {"branches": 2, "range_cm-1": [997, 1003], "kinetic_energy_percent": {"H": 68, "C": 31}}, {"branches": 2, "range_cm-1": [1030, 1042], "kinetic_energy_percent": {"N": 57, "C": 34}}, {"branches": 2, "range_cm-1": [1071, 1098], "kinetic_energy_percent": {"C": 40, "H": 32, "N": 29}}, {"branches": 2, "range_cm-1": [1109, 1129], "kinetic_energy_percent": {"H": 43, "N": 31, "C": 26}}, {"branches": 2, "range_cm-1": [1174, 1189], "kinetic_energy_percent": {"N": 65, "H": 27}}, {"branches": 2, "range_cm-1": [1245, 1267], "kinetic_energy_percent": {"H": 45, "N": 30, "C": 25}}, {"branches": 1, "range_cm-1": [1380, 1389], "kinetic_energy_percent": {"H": 58, "N": 26, "C": 16}}, {"branches": 1, "range_cm-1": [1397, 1402], "kinetic_energy_percent": {"H": 57, "N": 26, "C": 18}}, {"branches": 2, "range_cm-1": [1430, 1441], "kinetic_energy_percent": {"H": 37, "N": 35, "C": 28}}, {"branches": 2, "range_cm-1": [1514, 1533], "kinetic_energy_percent": {"C": 66, "H": 20, "N": 14}}, {"branches": 2, "range_cm-1": [1547, 1562], "kinetic_energy_percent": {"C": 62, "N": 24, "H": 14}}, {"branches": 2, "range_cm-1": [1588, 1608], "kinetic_energy_percent": {"C": 54, "N": 28, "H": 17}}, {"branches": 2, "range_cm-1": [1675, 1704], "kinetic_energy_percent": {"H": 75, "N": 17}}, {"branches": 2, "range_cm-1": [3139, 3141], "kinetic_energy_percent": {"H": 92}}, {"branches": 4, "range_cm-1": [3177, 3228], "kinetic_energy_percent": {"H": 94}}, {"branches": 1, "range_cm-1": [3301, 3307], "kinetic_energy_percent": {"H": 89, "N": 11}}, {"branches": 1, "range_cm-1": [3321, 3374], "kinetic_energy_percent": {"H": 90, "N": 10}}], "zero_point_energy_meV_per_atom": 205.3, "vibrational_free_energy_meV_per_atom": {"50 K": 205, "100 K": 204, "200 K": 198, "298 K": 189, "600 K": 143, "1000 K": 45}, "vibrational_entropy_J_per_K_mol_atoms": {"50 K": 1.3, "100 K": 3.5, "200 K": 7.2, "298 K": 10.3, "600 K": 18.9, "1000 K": 28.0}, "isochoric_heat_capacity_J_per_K_mol_atoms": {"50 K": 2.3, "100 K": 4.2, "200 K": 6.6, "298 K": 9.3, "600 K": 15.6, "1000 K": 19.6}, "isochoric_specific_heat_at_298_K_J_per_g_K": 1.06, "mean_on_site_force_constant_N_per_m": {"C": 823, "H": 238, "N": 652}, "rms_displacement_along_one_axis_at_298_K_Å": null, "rms_displacement_along_one_axis_at_0_K_Å": null, "rms_displacement_by_axis_at_298_K_Å": null}, "ground_state": {"method": "r²SCAN+rVV10", "program": "dft", "energy_above_hull_meV_per_atom": 246, "magnetic_order": "none"}, "notes_on_the_results": {"notes": ["No mode is imaginary at the wavevectors that were calculated. Between them the interpolation dips to 23i cm⁻¹ in a few modes, which is probably its own error. Calculated directly at q = (1/4, 0, 1/2), where it gave 21i, the lowest mode is 24 cm⁻¹. At its other dips, calculated directly, the lowest mode is 20 cm⁻¹ at q = (1/6, 0, 1/6).", "The zone's boundary is listed only where a wave doubles the cell. The softest mode there has 57% of its kinetic energy on N and 38% on C, and moves the atoms mostly along b.", "The displacements are unsettled and may be far off, and the sums at 50 to 200 K are less sure than the rest, since they rest on the longest waves, which the interpolation makes too soft.", "The dispersion's lines are in the reciprocal axes of the conventional cell, and run from Γ up to the wave that doubles the primitive cell. A point with * is interpolated, which is least sure for the lowest branches, and can make a real mode imaginary. At ζ = 0 the longitudinal modes have their shift for that direction. Here the interpolation may well make the lowest modes too soft.", "The remaining notes are on the crystal's structure and ground state.", "Its volume ends 8% smaller than in the measured structure from which it began. The calculation leaves out thermal and zero-point expansion."]}, "run_times": {"this_property": ["r²SCAN+rVV10 single point, 366 runs: from 5 s (22 atoms, 144 k-points) to 1.8 min (132 atoms, 20 k-points) on 16 vCPUs, summing to 2.0 h.", "r²SCAN DFPT permittivity and Born charges with their ground state (22 atoms, 80 k-points, further k-points of its own for the field's response): 15 s on 16 vCPUs (Intel Xeon).", "phonopy, phonon spectrum and thermal properties from given force constants (22 atoms): 13 s on 4 vCPUs (AMD EPYC).", "phonopy, phonon density of states from given force constants (22 atoms): 6 s on 4 vCPUs (AMD EPYC).", "phonopy, phonon dispersion from given force constants (22 atoms): 2 s on 4 vCPUs (AMD EPYC).", "Together these used 32 vCPU-hours."]}}